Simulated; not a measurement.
{"formula": "Bi2FeSnO6", "space_group": "P2_1/c", "property": "band gap and magnetic moments under pressure", "method": {"name": "r²SCAN+U (U = 2.5 eV on Fe), from cells of slightly less and more volume with the shape and atoms relaxed, at 0 K", "program": "dft", "known_error": "In our tests of r²SCAN on nine mostly stiff crystals without moments, the gap's dE/d ln V was on average 1.0 eV from the measured one and its dE/dP 7 meV per GPa, though a soft crystal's error per GPa can be many times that, and those tests say nothing of a magnet's slopes."}, "notes": ["The slopes leave out spin–orbit coupling, which can change them.", "The remaining notes are on the crystal's structure and ground state.", "In our tests on oxides, the gap in r²SCAN with a U missed measured ones by 0.5 eV on average, and was about as often too wide as too narrow.", "With spin–orbit coupling a gap in r²SCAN+U is usually too narrow, so it needn't be nearer the real one than the gap without.", "r²SCAN+U can choose the wrong magnetic order, or give one to a crystal that really has none."], "caution": "Some of these results are doubtful; see the notes after them.", "values": {"gap_slope_with_pressure_meV_per_GPa": null, "gap_slope_with_log_volume_eV": null, "least_direct_gap_slope_with_log_volume_eV": null, "log_moment_slope_with_log_volume": 0.01, "hydrostatic_bulk_modulus_GPa": 146}, "structure": {"cell": {"a": 5.539, "b": 6.016, "c": 9.507, "beta": 124.6}, "sites": [["Bi", "4e", 0.2384, 0.0469, 0.7502], ["Fe", "2a", 0, 0, 0], ["Sn", "2d", 0.5, 0, 0.5], ["O", "4e", 0.1348, 0.1723, 0.453], ["O", "4e", 0.279, 0.7004, 0.4451], ["O", "4e", 0.3681, 0.0389, 0.2476]], "relaxed_in": "r²SCAN+U (U = 2.5 eV on Fe)", "starting_structure": "a calculated one from the Alexandria database"}, "ground_state": {"method": "r²SCAN+U", "program": "dft", "energy_above_hull_meV_per_atom": 63, "band_gap_eV": 2.56, "band_gap_with_spin_orbit_eV": 2.1, "magnetic_order": "antiferromagnetic"}, "notes_on_the_results": {"notes": ["With 2% less and more volume (steps of 0.02 in ln V), and the shape and atoms relaxed, in the same magnetic order, the pressure changes by +3.08 and −2.75 GPa, which is a bulk modulus of 146 GPa. Each 1% of volume changes a by 0.40%, b by 0.37% and c by 0.34%, and the angles too.", "The r²SCAN+U gap changes by −24 meV when squeezed and by +34 meV when stretched. Those make no single slope. The squeezed side alone gives a dE/d ln V of 1.22 eV and the stretched side 1.71, and neither counts as a result.", "The least direct gap changes by −13 meV when squeezed and by +23 meV when stretched. Those make no single slope. The squeezed side alone gives a dE/d ln V of 0.66 eV and the stretched side 1.13, and neither counts as a result.", "The integral of the spin density's size, which is 0.40 μB per atom, changes by −0.01% when squeezed and by +0.01% when stretched, so d ln m/d ln V is 0.01."]}, "run_times": {"this_property": ["r²SCAN+U relaxation in a fixed cell, 9 runs (20 atoms, 144 k-points, spin-polarised): from 68 s (3 steps) to 2.7 min (6 steps) on 16 vCPUs (AMD EPYC), summing to 16 min.", "r²SCAN+U single point with band energies, 3 runs (20 atoms, 144 k-points, bands at 86 k-points, spin-polarised): 38 to 53 s each on 16 vCPUs (AMD EPYC), summing to 2.3 min.", "Together these used 4.9 vCPU-hours."]}}